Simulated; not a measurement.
{"formula": "Bi3Ga5O12", "space_group": "Ia-3d", "property": "point defect", "of": {"defect": "interstitial H"}, "method": {"name": "DD-RSH-CAM supercell at one k-point, with the atoms held where r²SCAN left them after a search in PBEsol, and corrected for its size", "program": "VASP 6.6.1, with our DFT code for the band gap and the permittivities, and pydefect 0.10.1 for the correction", "known_error": "Hydrogen's levels were 0.13 eV from measured ones on average in eight semiconductors, though in wide gaps it came out deep where a shallow state is also seen."}, "notes": ["Charges from +1 to −1 were calculated, in a supercell of 80 atoms whose images lie 10.9 Å apart. There, at one mean-value k-point, away from Γ, VASP relaxed nine defect structures with PBEsol, and then, with r²SCAN, the best at each charge that the defect held. A relaxation stops, often at its first step in the second functional, once it is predicted to gain under 4 meV more in the first or 8 meV in the second, and that gain is counted. One that runs out of steps may have up to 50 meV left. The size correction (after Kumagai and Oba) uses a static permittivity of 54.", "VASP then ran DD-RSH-CAM on four of the defect's structures and on the perfect cell, with the atoms held. Those are the states that were stable in r²SCAN or might become so, and the hybrid hasn't tested any other charge. The valence-band top is the perfect cell's highest level, moved by r²SCAN's step from its k-point to the true top, and the gap of 5.2 eV is DD-RSH-CAM's by our DFT code. These values leave out spin–orbit coupling, which narrows the ground state's gap by 0.59 eV. DD-RSH-CAM's share of exact exchange falls from 100% at short range to 20% at long range, which is the inverse of the crystal's electronic permittivity, and is half way between at 0.4 Å.", "Only its likeliest places were calculated, so a lower one may have been missed. Only the nearest neighbours are listed, so longer bonds may be left out.", "In our tests on nine oxides of Zn, Cd or main-group metals, DD-RSH-CAM's gap was always wider than the measured one, by 0.7 eV on average. So this gap may be too wide, and levels may lie nearer one edge or both than is given.", "The remaining notes are on the crystal's structure and ground state.", "With spin–orbit coupling a gap in r²SCAN is usually too narrow, so it needn't be nearer the real one than the gap without."], "caution": "The crystal's structure or ground state is in some doubt; see the notes after the results.", "structure": {"cell": {"a": 12.534}, "sites": [["Bi", "24c", 0.125, 0, 0.25], ["Ga", "16a", 0, 0, 0], ["Ga", "24d", 0.375, 0, 0.25], ["O", "96h", 0.0311, 0.0514, 0.6478]], "relaxed_in": "r²SCAN", "starting_structure": "a calculated one from the Alexandria database"}, "values": {"host_band_gap_eV": 5.16, "stable_charges": [1, -1], "transition_levels": [{"charges": "+1/-1", "above_valence_band_eV": 3.97, "below_conduction_band_eV": 1.19}]}, "ground_state": {"method": "r²SCAN", "program": "our DFT code", "energy_above_hull_meV_per_atom": 25, "magnetic_order": "none"}, "notes_on_the_results": {"notes": ["As the Fermi level rises through the gap, the defect's charge goes from +1 to −1. (+1/−1) lies 3.97 eV above the valence-band top and 1.19 eV below the conduction-band bottom. It takes more than one electron at once (negative U), and there the charge 0 lies 0.63 eV higher.", "Counting from the valence-band top, the study from r²SCAN's energies, in HSE06's gap of 4.4 eV, has (+1/−1) at 3.15 eV. That puts (+1/−1) 1.26 eV below HSE06's conduction-band bottom.", "At a charge of +1, it has 1 O at 1.04 Å. At a charge of −1, it has 2 Ga at 1.73 Å.", "The remaining notes are on the crystal's structure and ground state.", "The ground state's band edges weren't searched for again with spin–orbit coupling, so its gap with that may be too wide.", "Without spin–orbit coupling, a wide gap in r²SCAN of an oxide of Bi is typically within about 10% of the measured edge of absorption."]}, "run_times": {"this_property": ["Our DFT code, r²SCAN DFPT permittivity and Born charges with their ground state (80 atoms, 3×3×3 k-mesh, further k-points of its own for the field's response): 48 s on 16 vCPUs (AMD EPYC).", "Our DFT code, RPA@r²SCAN dielectric matrix at one q-point with its ground state (80 atoms, 1 k-point, 4,107 empty bands, 100 eV screening cutoff): 4.4 min on 16 vCPUs (AMD EPYC).", "Our DFT code, DD-RSH-CAM single point (80 atoms, 2×2×2 k-mesh): 4.7 min on 32 vCPUs (Intel Xeon).", "Our DFT code, DD-RSH-CAM's screened stand-in single point with band energies (80 atoms, 2×2×2 k-mesh, bands at 2 k-points): 10 min on 32 vCPUs (Intel Xeon).", "Our DFT code, r²SCAN single point (80 atoms, 3×3×3 k-mesh): 11 s on 16 vCPUs (AMD EPYC).", "Our DFT code, HSE06 single point with band energies (80 atoms, 2×2×2 k-mesh, bands at 2 k-points): 6.7 min on 32 vCPUs (Intel Xeon).", "Our DFT code, r²SCAN single point with band energies (80 atoms, 3×3×3 k-mesh, bands at 4 k-points): 14 s on 16 vCPUs (AMD EPYC).", "Our DFT code, r²SCAN DFPT Γ-point phonons, permittivity and Born charges with their ground state (80 atoms, 3×3×3 k-mesh, further k-points of its own for the field's response): 8.0 min on 16 vCPUs (AMD EPYC).", "pydefect, finite-size charge corrections, 18 runs: 2 to 4 s each on 4 vCPUs, summing to 50 s.", "Its runs, timed or not, include those on the perfect crystal, and the semilocal search for the defect's structures."]}}